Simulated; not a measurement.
{"formula": "Ba2InAlSe5", "space_group": "Cmc2_1", "property": "lattice thermal conductivity", "of": {"temperature_K": 300}, "method": {"name": "the phonons' Boltzmann equation with three-phonon, four-phonon and isotope scattering, and wave-like tunnelling between branches, on forces from r²SCAN+rVV10", "program": "The DFT code, phono3py 4.13 and FourPhonon 1.3, with our own scripts for the force constants", "known_error": "In our test of r²SCAN near 300 K on 44 crystals that are bonded in three dimensions, it lay typically 13% above single crystals' measured values and 50% above polycrystals', and one in ten was off by a factor of 2."}, "notes": ["The crystal is taken as perfectly ordered, and any mixing of its elements on one kind of site, as in a solid solution, would usually lower the conductivity, and greatly if their masses differ widely.", "The conductivity is a mean over directions, for the perfect lattice as it is at 0 K, whether or not that survives to this temperature.", "The force constants were fitted to the forces in 78 randomly displaced supercells, with Born charges found by perturbation theory with r²SCAN.", "The strongest bonds set the cubic forces' share, which says little of a loosely held atom.", "The carriers' medians are weighted by the heat that each mode carries, and that of the free path needn't be the product of the other two. These medians follow whichever modes still carry the heat, so more scattering can raise them.", "The carriers' speed along a direction is only its part that way, and the figures that name no direction are of the mean.", "Branches are counted from the lowest at each wavevector.", "The phonons' mesh has 390 wavevectors, and a listed mode's share of the heat is that of all its equivalent wavevectors together. The modes nearest Γ also stand for the longer waves that the mesh misses, so their shares, and those of the lowest frequencies, depend on the mesh.", "Tunnelling between branches is in the conductivity, and is left out of the shares of the heat and of the medians.", "An element's sites are numbered in the order in which the structure lists them.", "Wavevectors q are in the reciprocal axes of the conventional cell.", "The remaining notes are on the crystal's structure and ground state.", "The gap in r²SCAN+rVV10 is typically 20 to 30% too narrow, by our tests."], "values": {"conductivity_W_per_m_K": 0.95, "conductivity_by_axis_W_per_m_K": {"a": 1.5, "b": 0.56, "c": 0.78}, "isotopically_pure_conductivity_W_per_m_K": 0.95, "conductivity_in_100_nm_grains_W_per_m_K": 0.79, "conductivity_by_axis_within_one_100_nm_grain_W_per_m_K": {"a": 1.3, "b": 0.42, "c": 0.6}, "frequency_below_which_heat_is_carried_in_100_nm_grains_cm-1": {"50%": 48, "90%": 141}, "percent_of_heat_by_the_lowest_three_branches_in_100_nm_grains": 43, "lattice_thermal_diffusivity_mm2_per_s": 0.68, "isochoric_heat_capacity_MJ_per_m3_K": 1.39, "heat_carriers": {"median_free_path_nm": 8.9, "median_speed_km_per_s": 1.6, "median_lifetime_ps": 5.3, "percent_of_heat_capacity_that_carries_half_the_heat": 1.3}, "heat_carriers_along_the_best_direction": {"median_speed_km_per_s": 1.3, "median_lifetime_ps": 2.9, "percent_of_heat_capacity_that_carries_half_the_heat": 3.1}, "heat_carriers_along_the_worst_direction": {"median_speed_km_per_s": 1.7, "median_lifetime_ps": 20, "percent_of_heat_capacity_that_carries_half_the_heat": 0.08}, "frequency_below_which_heat_is_carried_cm-1": {"50%": 33, "90%": 125}, "percent_of_heat_by_frequency_cm-1": {"0 to 50": 61, "50 to 100": 25, "100 to 150": 7, "150 to 200": 2, "200 to 250": 0, "250 to 300": 1, "over 300": 4}, "percent_of_heat_by_branch": {"1": 20, "2": 20, "3": 13, "4": 4, "5": 2, "6": 2, "7 to 54": 39}, "modes_that_carry_the_most_heat": [{"branch": 2, "at": "q = (0, 1/3, 0)", "equivalent_wavevectors": 2, "frequency_cm-1": 12, "speed_km_per_s": 2.1, "lifetime_ps": 72, "percent_of_heat": 3.3}, {"branch": 3, "at": "q = (0, 1/3, 1/5)", "equivalent_wavevectors": 4, "frequency_cm-1": 25, "speed_km_per_s": 3.1, "lifetime_ps": 20, "percent_of_heat": 3.1}, {"branch": 3, "at": "q = (0, 0, 1/5)", "equivalent_wavevectors": 2, "frequency_cm-1": 18, "speed_km_per_s": 3.3, "lifetime_ps": 29, "percent_of_heat": 2.8}, {"branch": 1, "at": "q = (1/13, 0, 0)", "equivalent_wavevectors": 2, "frequency_cm-1": 14, "speed_km_per_s": 2.2, "lifetime_ps": 52, "percent_of_heat": 2.8}, {"branch": 1, "at": "q = (0, 0, 1/5)", "equivalent_wavevectors": 2, "frequency_cm-1": 9, "speed_km_per_s": 1.8, "lifetime_ps": 98, "percent_of_heat": 2.7}, {"branch": 1, "at": "q = (1/13, 0, 1/5)", "equivalent_wavevectors": 4, "frequency_cm-1": 16, "speed_km_per_s": 2.0, "lifetime_ps": 35, "percent_of_heat": 2.4}, {"branch": 2, "at": "q = (1/13, 0, 1/5)", "equivalent_wavevectors": 4, "frequency_cm-1": 16, "speed_km_per_s": 1.9, "lifetime_ps": 32, "percent_of_heat": 2.2}, {"branch": 2, "at": "q = (1/13, 1/3, 1/5)", "equivalent_wavevectors": 8, "frequency_cm-1": 19, "speed_km_per_s": 1.8, "lifetime_ps": 21, "percent_of_heat": 2.1}], "heat_capacity_weighted_anharmonic_linewidth_percent_of_frequency": 3.4, "cubic_forces_at_classical_thermal_displacements_percent_of_harmonic": 20, "four_phonon_percent_of_heat_carrying_phonons_scattering": 13, "tunnelling_percent_of_conductivity": 19}, "structure": {"cell": {"a": 4.104, "b": 19.364, "c": 12.904}, "sites": [["Ba", "4a", 0, 0.1153, 0], ["Ba", "4a", 0, 0.1228, 0.3786], ["In", "4a", 0, 0.2214, 0.659], ["Al", "4a", 0, 0.436, 0.2401], ["Se", "4a", 0, 0.0472, 0.638], ["Se", "4a", 0, 0.2855, 0.0193], ["Se", "4a", 0, 0.3163, 0.2999], ["Se", "4a", 0, 0.3543, 0.6879], ["Se", "4a", 0, 0.4957, 0.3986]], "relaxed_in": "r²SCAN+rVV10", "starting_structure": "a calculated one from the Alexandria database"}, "ground_state": {"method": "r²SCAN+rVV10", "program": "dft", "energy_above_hull_meV_per_atom": 35, "magnetic_order": "none"}, "notes_on_the_results": {"notes": ["The conductivity would be 17% higher without four-phonon scattering, and unchanged in the relaxation-time approximation.", "Our own correction for the longest sound waves, which phono3py's mesh samples poorly, gives 11% of the conductivity.", "The grains' walls are taken to scatter every phonon. The conductivity in grains includes 0.18 W/(m K) of tunnelling, which was calculated again with the walls' scattering added to the modes' widths. The values by axis within one grain include tunnelling.", "Tunnelling isn't calculated again for the mean values without four-phonon scattering and with one isotope of each element, but is held at 0.18 W/(m K).", "By the fitted force constants, the lowest optical mode at Γ is 35 cm⁻¹, with 50% of its kinetic energy on Se (14% on Se1 and 12% on Se2), 29% on Ba (16% on Ba1 and 13% on Ba2) and 19% on In; and the lowest mode of the waves that double the cell, at q = (0, 0, 1/2), is 22 cm⁻¹, moving the atoms mostly along b, with 46% of its kinetic energy on Se (10% on Se4), 36% on Ba (19% on Ba2 and 17% on Ba1) and 16% on In. Under 40 cm⁻¹ the fit can be off by tens of cm⁻¹, and can hide a weak instability. A mode can be low because its atoms are heavy, so these shares needn't show which atom is held most loosely.", "A separate calculation of its harmonic spectrum, by frozen waves, found no imaginary mode at its own wavevectors."]}, "run_times": {"this_property": ["Drawing of randomly displaced supercells: 2 s on 4 vCPUs (AMD EPYC).", "r²SCAN+rVV10 single point, 82 runs: from 10 s (72 atoms, 4 k-points) to 79 s (90 atoms, 2×2×2 k-mesh) on 16 vCPUs, summing to 40 min.", "r²SCAN DFPT permittivity and Born charges with their ground state (18 atoms, 40 k-points, further k-points of its own for the field's response): 1.7 min on 16 vCPUs (Intel Xeon).", "phono3py and FourPhonon, phonon Boltzmann transport with three-phonon scattering and randomly sampled four-phonon processes, after a fit of force constants to given forces (18 atoms, 390 three-phonon q-points): 3.9 min on 16 vCPUs (Intel Xeon).", "Together these used 12 vCPU-hours."]}}